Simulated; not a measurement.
{"formula": "K3GdI6", "space_group": "C2", "property": "refractive index and optical absorption", "method": {"name": "r²SCAN+rVV10 by independent particles, moved to HSE06's gap, without excitons, local fields, phonons or spin–orbit coupling", "program": "dft", "known_error": "We have no test on magnets, and in our tests on 54 other crystals with direct gaps over 1.2 eV, it missed the refractive index measured below the gap by 3% on average."}, "notes": ["In a magnet one shift for all transitions is crude, and those within an ion's own shell, which colour many such crystals, are missing. If p, d or f levels of I form a band edge, spin–orbit coupling mixes them, which can brighten a weak or forbidden transition, though not one that parity forbids. r²SCAN+rVV10 misplaces the f levels of Gd, so the transitions from or to them are unreliable.", "Spin–orbit coupling, which is left out, narrows the band gap by an estimated 0.44 eV, and may move the onsets by as much.", "The onsets rest on HSE06's gap, which is too narrow in such halides, and leave out excitons, which lower a real edge and so take back part of that error. In our tests on five, that gap lay from 1.5 eV under the measured edge of absorption to 0.3 above it.", "The remaining notes are on the crystal's structure and ground state.", "The gap of a halide in r²SCAN+rVV10 is typically 25 to 35% too narrow, by our tests.", "With spin–orbit coupling a gap in r²SCAN+rVV10 is usually too narrow, so it needn't be nearer the real one than the gap without.", "r²SCAN+rVV10 can choose the wrong magnetic order, or give one to a crystal that really has none."], "caution": "The crystal's structure or ground state is in some doubt; see the notes after the results.", "structure": {"cell": {"a": 8.472, "b": 14.386, "c": 8.153, "beta": 111.08}, "sites": [["K", "2a", 0, 0, 0], ["K", "2a", 0, 0.329, 0], ["K", "2b", 0, 0.8458, 0.5], ["Gd", "2a", 0, 0.6628, 0], ["I", "4c", 0.2109, 0.6625, 0.7628], ["I", "4c", 0.2326, 0.8122, 0.2353], ["I", "4c", 0.2315, 0.5147, 0.2396]], "relaxed_in": "r²SCAN+rVV10", "starting_structure": "a calculated one, made by putting other elements into a structure from the Materials Project or the Crystallography Open Database and relaxing it with the learned potential PET-OMat"}, "values": {"refractive_index_at_long_wavelengths": 1.75, "electronic_permittivity": 3.05, "refractive_index_at_589_nm": 1.78, "birefringence_at_long_wavelengths": 0.005, "birefringence_at_589_nm": 0.006, "abbe_number": 29, "onset_of_direct_absorption_at_1_per_μm_eV": 4.44, "onset_above_band_gap_eV": 0.19, "onset_of_direct_absorption_at_10_per_μm_eV": 5.45, "direct_absorption_at_589_nm_per_μm": 0, "efficiency_of_an_ideal_solar_cell_0.5_μm_thick_by_direct_absorption_percent": 0.0}, "ground_state": {"method": "r²SCAN+rVV10", "program": "dft", "energy_above_hull_meV_per_atom": 40, "magnetic_order": "ferromagnetic", "kind_of_order_is_decided_in_this_method": false}, "notes_on_the_results": {"notes": ["Every transition is moved up by 1.55 eV, which makes the least direct gap 4.37 eV, as in HSE06. The band gap in HSE06 is 4.25 eV, and without phonons nothing is absorbed between the two.", "The transition across r²SCAN+rVV10's least direct gap, at Γ, is forbidden or nearly so: its Kane energy 2|p|²/m is under 0.01 eV. The first transition at that point whose mean Kane energy is 1 eV or more lies 1.13 eV higher.", "The polarisations' onsets lie close together: their spread, from where one reaches 1 per μm to where all do, is 0.02 eV.", "Up to 11 eV, the mean ε₂, smoothed by 0.1 eV, has peaks of 0.38 at 4.6 eV, 2.5 at 5.8 eV, 2.9 at 6.5 eV and 5.0 at 8.5 eV.", "The remaining notes are on the crystal's structure and ground state.", "The magnetic order is undecided, since the lowest states are too close to rank with confidence. The spins lie 8.2 Å or more apart and hardly couple, so they would be paramagnetic at all but the lowest temperatures."]}, "run_times": {"this_property": ["HSE06 single point with band energies (10 atoms, 3×3×3 k-mesh, bands at 5 k-points, spin-polarised): 68 s on 16 vCPUs (Intel Xeon).", "r²SCAN+rVV10 single point with independent-particle optics (10 atoms, 96 k-points, 48-point k-mesh for the optics, 165 bands, k·p interpolation between the k-points, spin-polarised): 43 s on 16 vCPUs (AMD EPYC).", "r²SCAN+rVV10 single point with independent-particle optics (10 atoms, 96 k-points, 1 k-point for the optics, 41 empty bands, spin-polarised): 2.8 min on 16 vCPUs (Intel Xeon).", "Together these used 74 vCPU-minutes."]}}